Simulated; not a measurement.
{"formula": "CoRh9Pt2", "space_group": "P4/mmm", "property": "orbital make-up of the electronic states", "method": {"name": "r²SCAN, with Löwdin's projections of the states", "program": "our DFT code", "known_error": "In our tests on 61 crystals, our DFT code and VASP agreed within 0.05 eV on a centre and 1 point on a share nine times in ten, but another choice of orbitals often changes a share by 10 to 60% of itself, and typically moves a centre by 0.1 eV, or by 0.3 for an early metal's d and 0.7 for a metal's p."}, "notes": ["Our DFT code projects the states on free atoms' orbitals, made orthogonal by Löwdin's method, and our own script averages over energy, so counts and shares are approximate.", "A shell's centre is the mean energy of the middle 80% of its filled states, over all its element's atoms, and its marks are the means around their 10% and 90% points. Its count includes its share of the bonds, so a formally empty shell has one too.", "Energies are from the Fermi level, and states are counted down to −12 eV. A shell may have gaps between its marks, so its centre is a mean and needn't be a level. Weight in a distant band can pull a mark far out, and the centre too.", "Densities of states are of both spins, and are converged to about 5%, except beside narrow peaks and in dips. Those at the Fermi level are averaged over about 0.1 eV, so beside a steep edge they take in its tail.", "The rest of the states lies in shells that aren't named, such as most elements' outer s, or in no orbital, as between the atoms. Most metals' empty p shells aren't projected on, so their neighbours' counts and shares take in part of that weight.", "These states are calculated without spin–orbit coupling, which would split Pt 5d.", "The remaining notes are on the crystal's structure and ground state.", "r²SCAN puts the magnetic metals Cr, Fe and Co too low in energy beside many of their compounds, so one that has been made can seem unstable, most of all where that element is among its competing phases.", "r²SCAN can give a metal moments that are too large, or that the real one lacks, and can choose the wrong order."], "caution": "The crystal's structure or ground state is in some doubt; see the notes after the results.", "structure": {"cell": {"a": 3.817, "c": 11.391}, "sites": [["Co", "1a", 0, 0, 0], ["Rh", "1c", 0.5, 0.5, 0], ["Rh", "2e", 0, 0.5, 0.5], ["Rh", "2h", 0.5, 0.5, 0.3311], ["Rh", "4i", 0, 0.5, 0.16], ["Pt", "2g", 0, 0, 0.3317]], "relaxed_in": "r²SCAN", "starting_structure": "a calculated one from the Alexandria database"}, "values": {"filled_shells": {"Co 3d": {"electrons_per_atom": 7.5, "centre_eV": -3.05, "lower_mark_eV": -5.1, "upper_mark_eV": -0.8}, "Rh 4d": {"electrons_per_atom": 8.2, "centre_eV": -2.98, "lower_mark_eV": -5.6, "upper_mark_eV": -0.6}, "Pt 5d": {"electrons_per_atom": 8.8, "centre_eV": -4.05, "lower_mark_eV": -6.0, "upper_mark_eV": -1.1}}, "states_at_the_fermi_level_per_eV_per_atom": 1.19, "mean_states_per_eV_per_atom_in_ranges_from_the_fermi_level": {"−1.5 to 0 eV": 1.33, "−0.3 to 0 eV": 1.17, "0 to 0.3 eV": 1.35, "0 to 1.5 eV": 0.99}, "shares_at_the_fermi_level_percent": {"Rh 4d": 77, "Pt 5d": 13, "Co 3d": 5, "the rest": 5}, "states_at_the_fermi_level_per_eV_per_atom_of_its_element": {"Co 3d": 0.72, "Rh 4d": 1.22, "Pt 5d": 0.94}}, "ground_state": {"method": "r²SCAN", "program": "our DFT code", "energy_above_hull_meV_per_atom": 32, "magnetic_order": "ferromagnetic", "kind_of_order_is_decided_in_this_method": false}, "notes_on_the_results": {"notes": ["Within 1.5 eV of the Fermi level the density of states, per eV and atom and averaged over about 0.1 eV, is highest (1.50) at −1.20 eV. Within 1.5 eV of the Fermi level it is lowest (0.27) at the upper end of that range.", "The remaining notes are on the crystal's structure and ground state.", "The magnetic order is undecided, since the lowest states are too close to rank with confidence."]}, "run_times": {"this_property": ["Our DFT code, r²SCAN single point with density of states (12 atoms, 243 k-points, 1,734-point k-mesh for the density of states, spin-polarised): 67 s on 16 vCPUs (Intel Xeon)."]}}